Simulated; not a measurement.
{"formula": "Cu6MgOF11", "space_group": "P1", "property": "magnetic ground state among collinear orders", "method": {"name": "r²SCAN", "program": "dft", "known_error": "On oxides and halides that come out as metals without a U in our tests, it told rightly whether a magnet has a net moment or is an antiferromagnet in 25 of 44, and gave moments to 32 of 38 that have no magnetic order. Its competing phases and elements may have used any of our builds. Put on one zero, their energies agreed within 0.13 meV per atom in nine of ten, but about one magnetic run in fifty ended in another state."}, "notes": ["The moments are spins alone, and a site's is that within a sphere whose radius is about 0.4 of its atom's shortest bond.", "A label such as Cu1 counts that element's sites, in the structure's order.", "r²SCAN binds monovalent Cu in oxides too weakly against divalent Cu and the metal, by about 0.1 eV for each Cu atom in our test against measurement. So it makes Cu₂O unstable against CuO and Cu, though the real one is stable.", "Without a U, r²SCAN can turn an insulating oxide or halide with moments into a metal.", "r²SCAN can give a metal moments that are too large, or that the real one lacks, and can choose the wrong order."], "caution": "Some of these results are doubtful; see the notes after them.", "structure": {"cell": {"a": 5.077, "b": 5.553, "c": 8.047, "alpha": 89.03, "beta": 85.71, "gamma": 81.24}, "sites": [["Cu", "1a", 0, 0, 0], ["Cu", "1a", 0.0449, 0.3153, 0.674], ["Cu", "1a", 0.0053, 0.5932, 0.1999], ["Cu", "1a", 0.3443, 0.0074, 0.2619], ["Cu", "1a", 0.5091, 0.5341, -0.0012], ["Cu", "1a", 0.5629, 0.8585, 0.6767], ["Mg", "1a", 0.5553, 0.4393, 0.4897], ["O", "1a", 0.2589, 0.7779, 0.1077], ["F", "1a", 0.2235, 0.0257, 0.7821], ["F", "1a", 0.2786, 0.2744, 0.4183], ["F", "1a", 0.2574, 0.3041, 0.0977], ["F", "1a", 0.3403, 0.4794, 0.7147], ["F", "1a", 0.4, 0.7927, 0.4646], ["F", "1a", 0.7164, 0.7718, 0.8891], ["F", "1a", 0.7719, 0.1512, 0.586], ["F", "1a", 0.7271, 0.4225, 0.2654], ["F", "1a", 0.7747, 0.9137, 0.2086], ["F", "1a", 0.7758, 0.2767, 0.9177], ["F", "1a", 0.8454, 0.6013, 0.575]], "relaxed_in": "r²SCAN", "starting_structure": "a calculated one from the Materials Project"}, "values": {"magnetic_order": "ferromagnetic", "kind_of_order_is_decided_in_this_method": false, "net_moment_μB_per_formula_unit": 5.0, "magnetisation_T": 0.26, "site_moments_μB": {"Cu1": 0.63, "Cu2": 0.71, "Cu3": 0.64, "Cu4": 0.6, "Cu5": 0.65, "Cu6": 0.61, "O": 0.32, "F1": 0.11, "F2": 0.03, "F3": 0.12, "F4": 0.06, "F5": 0.07, "F6": 0.09, "F7": 0.05, "F8": 0.03, "F9": 0.11, "F10": 0.06, "F11": 0.08}, "spin_polarisation_at_fermi_level_percent": -100, "whole_band_gap_of_the_insulating_spin_eV": 3.27, "list_of_orders": [{"order": "parallel spins", "energy_meV_per_magnetic_atom": 0}, {"order": "spins opposed in none of the Cu1–Cu3 pairs at 2.75 Å, all of the Cu1–Cu2 pairs at 3.14 Å, none of the Cu3–Cu5 pairs at 3.15 Å, none of the Cu3–Cu4 pairs at 3.49 Å, none of the Cu1–Cu5 pairs at 3.57 Å, none of the Cu2–Cu6 pairs at 3.58 Å, none of the Cu4–Cu6 pairs at 3.64 Å and all of the Cu1–Cu6 pairs at 3.71 Å", "energy_meV_per_magnetic_atom": 3.8}, {"order": "spins opposed in none of the Cu1–Cu3 pairs at 2.75 Å, none of the Cu1–Cu2 pairs at 3.14 Å, none of the Cu3–Cu5 pairs at 3.15 Å, none of the Cu3–Cu4 pairs at 3.49 Å, none of the Cu1–Cu5 pairs at 3.57 Å, none of the Cu2–Cu6 pairs at 3.58 Å, all of the Cu4–Cu6 pairs at 3.64 Å and none of the Cu1–Cu6 pairs at 3.71 Å", "energy_meV_per_magnetic_atom": 3.8}, {"order": "spins opposed in all of the Cu1–Cu3 pairs at 2.75 Å, none of the Cu1–Cu2 pairs at 3.14 Å, all of the Cu3–Cu5 pairs at 3.15 Å, all of the Cu3–Cu4 pairs at 3.49 Å, none of the Cu1–Cu5 pairs at 3.57 Å, none of the Cu2–Cu6 pairs at 3.58 Å, none of the Cu4–Cu6 pairs at 3.64 Å and none of the Cu1–Cu6 pairs at 3.71 Å", "energy_meV_per_magnetic_atom": 13.5}]}, "ground_state": {"method": "r²SCAN", "program": "dft", "energy_above_hull_meV_per_atom": 72}, "notes_on_the_results": {"notes": ["By their coarse meshes of k-points, the list's energies can be several meV off.", "The polarisation is averaged over about 0.1 eV, and is negative since it favours the minority spin.", "The crystal's relaxation moved far from the starting structure.", "Learned potentials relaxed some other structures of this formula and put them higher, and DFT didn't calculate them, so one may still be lower.", "The magnetic order is undecided, since the lowest states are too close to rank with confidence. One of them has opposed spins and no net moment, and the values are for another.", "This is the lowest state found from 47 collinear starts. The list's distances and energies, per Cu, are from rougher runs with fewer k-points, on the structure relaxed from parallel spins. With the full k-points, and relaxed only where that promised a gain, the best other state lies 3.9 meV per Cu higher. The list leaves out further states, from +4.7 up.", "The ground state's Fermi level lies about 0.2 eV above a gap of about 0.7 eV, with 1 electron between them for every 19 atoms. It is a half-metal, with its gap in the majority spin."]}}